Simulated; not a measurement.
{"material": "amorphous In₂O₃", "defect": "Ca in place of In", "method": "These results are calculated by density functional theory, in the hybrid HSE06 unless a key names another functional. The film is modelled by 6 periodic cells, with no surface, which were chosen from 8 for a low energy and a wide gap. First the learned potential PET-MAD-S 1.6 quenched them from the melt at about 60 K/ps, with springs to keep hot anions from pairing. r²SCAN then aged each by keeping whichever of over 100 local disturbances lowered it, and r²SCAN+rVV10 relaxed it to zero stress. Plain r²SCAN then relaxed its atoms once more. Each site is a random In atom of a cell. The film only relaxes about the defect, and isn't melted or annealed with it, so an impurity that was there during growth may be bonded otherwise. Our plane-wave PAW DFT code relaxed each charge at fixed volume and spin, first in r²SCAN (500 eV) from distorted starts and from the neighbouring charges' structures, and then in HSE06 (450 eV) from the best of those, at the k-point (¼, ¼, ¼), with Γ too for the band edges. Spin–orbit coupling and zero-point motion are left out. Charged cells have Kumagai and Oba's correction, and vertical levels that of Gake et al., both in our own code, with the film's dielectric constants from perturbation theory in r²SCAN, at Γ in one to three of its cells.", "known_error": "In our tests, mostly on vacancies, H and main-group guests in oxides and nitrides, a site's thermodynamic level in HSE06 moved by 0.05 eV in VASP at the same structures (root mean square), by 0.2 in a cell four times as large, and by 0.2 with 60% more starts, which moved a mean of six sites by 0.1. Most hardly moved, and a few by 1 eV or more. Those starts moved HSE06's vertical levels by 0.4 eV, and formation energies in both HSE06 and r²SCAN by 0.2, apart from two sites in Si₃N₄. Where we compared them, HSE06's gaps of such cells lay from about 1.5 eV under measured ones (SiO₂ and AlN) to about 1 over (Nb₂O₅), so whether a level near an edge is in a real film's gap isn't settled.", "check_against_measurements": "In HSE06, eleven vertical levels in amorphous oxides were 0.9 eV from measured absorption, photoemission and detrapping energies (root mean square), which misses our bar of 0.6, though an absorption also has the attraction that these leave out. The error in a change was 1.2 eV, against 2.1 for predicting none. HSE06's thermodynamic levels in two silicate glasses failed against redox potentials in melts: under 80% of pairs were in order, and changes were worse than predicting none. A melt compensates each charge and these cells don't, and the errors follow the defect's charge, by about 1 eV for each unit.", "definitions": "A level is the Fermi level at which two relaxed charges are equal in energy, whatever barrier lies between them. A vertical level keeps the atoms of its first charge, and has no attraction between electron and hole. Each method's edges are its own highest filled and lowest empty levels of the same cell with nothing added. They can be tail states, and they and the film's own traps can lie on the miscoordinated atoms that a fast quench leaves. U is the level at which a charge gains an electron less that at which it loses one. It is given only at sites where every carrier is on or beside the defect, and the spin on the Ca changes in both steps with no bond between anions made or broken, so its mean needn't be the difference of the mean levels. A carrier counts as spread if under about half of it lies in a sphere of 15 atoms' volume. So small a cell can't hold a shallow, hydrogen-like state. A state with no unpaired electron is spin-restricted. Each method has its own state of each charge, which is the lowest that it found, except that one with a spread carrier has to be 0.7 eV lower to count, and one with a carrier trapped elsewhere 0.5 eV. Charges that weren't tried can be lower, as the film itself can trap further carriers. A bond is any contact within 0.45 Å of the covalent radii's sum that no third atom bridges at over 80°. Formation energies have the Fermi level at the method's own valence edge, and exchange atoms with fcc Ca and tetragonal In. They leave out what the glass itself gained, where undoing the defect shows a gain. If the Ca held all the change, its formal valence would be the charge plus 3.", "charges_tried": ["0", "−1"], "sites": 6, "levels": [{"charges": "0/−1", "above_valence_edge_in_hse06_ev": {"mean": 0.92, "standard_deviation": 0.2, "sites": 6}, "below_conduction_edge_in_hse06_ev": {"mean": 1.2, "standard_deviation": 0.29, "sites": 6}, "above_valence_edge_by_site_in_hse06_ev": [0.59, 1.01, 0.89, 1.16, 0.81, 1.06], "above_valence_edge_where_all_carriers_are_on_or_beside_the_defect_in_hse06_ev": {"mean": 0.89, "standard_deviation": 0.22, "sites": 5}, "above_valence_edge_in_r2scan_ev": {"mean": 0.23, "standard_deviation": 0.22, "sites": 6}, "notes_on_hse06": ["At 5 of the 6 sites the spin changes on the atoms beside the Ca, and hardly on the Ca itself.", "At 1 of the 6 sites a carrier lies mainly on the film's atoms beyond the defect's first neighbours at charge 0, in a trap that the film has anyway or that the defect made."]}], "vertical_levels": [{"from_charge": "0", "to_charge": "−1", "above_valence_edge_in_hse06_ev": {"mean": 2.39, "standard_deviation": 0.09, "sites": 5}, "below_conduction_edge_in_hse06_ev": {"mean": -0.23, "standard_deviation": 0.11, "sites": 5}, "above_valence_edge_by_site_in_hse06_ev": [2.32, 2.39, 2.51, 2.45, 2.31, null], "notes_on_hse06": ["At 5 of the 6 sites it lies within the conduction band.", "At 1 of the 6 sites there is no value, as a carrier lay away from the defect, the orbital nearest the gap wasn't the defect's, the changed state wasn't found on it, or a calculation failed. The mean leaves such sites out."]}, {"from_charge": "−1", "to_charge": "0", "above_valence_edge_in_hse06_ev": {"mean": 0.04, "standard_deviation": 0.02, "sites": 2}, "below_conduction_edge_in_hse06_ev": {"mean": 2.07, "standard_deviation": 0.03, "sites": 2}, "above_valence_edge_by_site_in_hse06_ev": [null, 0.05, null, 0.03, null, null], "notes_on_hse06": ["At 4 of the 6 sites there is no value, as a carrier lay away from the defect, the orbital nearest the gap wasn't the defect's, the changed state wasn't found on it, or a calculation failed. The mean leaves such sites out."]}], "states_in_hse06": [{"charge": "0", "sites_by_where_its_carriers_lie": {"on or beside the defect": 5, "some trapped elsewhere in the film": 1}, "sites_where_it_is_the_lowest_of_the_charges_tried_somewhere_in_the_gap": 6, "sites_by_unpaired_electrons": {"1": 6}, "sites_by_element_with_most_spin": {"O": 6}, "the_guests_spin_and_bonds_are_of": "the 5 of these sites with no carrier elsewhere", "spin_on_the_added_Ca_where_the_state_has_unpaired_electrons": {"mean": 0.0, "standard_deviation": 0.0, "sites": 5}, "bonds_of_the_added_Ca": {"O": {"mean_number": 5.8, "mean_length_angstrom": 2.35}}, "formation_energy_in_r2scan_ev": {"mean": -1.12, "standard_deviation": 0.45, "sites": 6}}, {"charge": "−1", "sites_where_it_is_the_lowest_of_the_charges_tried_somewhere_in_the_gap": 6, "sites_by_unpaired_electrons": {"0": 6}, "bonds_of_the_added_Ca": {"O": {"mean_number": 5.7, "mean_length_angstrom": 2.32}}, "formation_energy_in_r2scan_ev": {"mean": -0.89, "standard_deviation": 0.39, "sites": 6}}], "film": {"cells": 6, "atoms_in_a_cell": {"In": 42, "O": 63}, "atoms_of_all_its_cells_by_number_of_bonds_in_r2scan": {"In": {"4": 3, "5": 90, "6": 153, "7": 6}, "O": {"3": 90, "4": 288}}, "density_in_r2scan_rvv10_g_per_cm3": 7.04, "static_dielectric_constant_in_r2scan": 15.31, "electronic_dielectric_constant_in_r2scan": 4.63, "gap_in_hse06_ev": 2.12, "gap_in_r2scan_ev": 1.12, "cells_found_to_trap_one_hole_stably_with_nothing_added_in_hse06": "6 of 6", "level_of_that_hole_above_valence_edge_in_hse06_ev": {"mean": 0.68, "standard_deviation": 0.09, "sites": 6}, "cells_found_to_trap_one_electron_stably_with_nothing_added_in_hse06": "0 of 6"}, "run_times": ["a batch of r²SCAN relaxations in our DFT code, 56 runs (105 atoms): 16 to 923 s each on 16 vCPUs (AMD EPYC, Intel Xeon).", "a batch of r²SCAN single points in our DFT code, 6 runs (105 atoms): 11 to 14 s each on 16 vCPUs (AMD EPYC).", "a batch of HSE06 relaxations in our DFT code, 26 runs (105 atoms): 78 to 2,343 s each on 16 vCPUs (AMD EPYC).", "a batch of HSE06 single points in our DFT code, 11 runs (105 atoms): 35 to 556 s each on 16 vCPUs (AMD EPYC)."]}